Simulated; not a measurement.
{"material": "Cu(111) on MoO₂(−101) (tugarinovite structure)", "family": "metal films on metallic oxides", "design": {"metal": "Cu(111)", "substrate": "MoO2(-101)"}, "interface": "Cu(111) on MoO₂(−101) (tugarinovite structure)", "metal_structure": "fcc", "model": "A clean film on a clean face, at 0 K. It is strained to a common cell with at least six of its atoms to a layer, and never to a smaller one or a multiple of that, even where the two lattices match, so it usually meets the face at many different sites. The work of adhesion is the work to part them, or twice the metal's surface energy if that is less. The contact angle follows from it by the Young–Dupré equation.", "method": "r²SCAN+rVV10 with PAW at 450 eV, in the DFT code. The learned potential PET-MAD searched for the face's reconstruction and the film's placing, and DFT relaxed the lowest that it found, with the ceramic's lower half held and the film's outer layers rigid. There is no dipole correction. Each material's crystal and surface energy, and an insulator's band edges, were calculated once beforehand, and aren't among this design's timed runs.", "check_against_measurements": {"summary": "No measurement of wetting was found for these crystals, so the values are unchecked. On insulating oxides and halides, the same method's changes were 0.73 J/m² off, against 0.84 for predicting none.", "properties": {}}, "known_limit": "There is no Hubbard U, and no spin unless the metal is a magnet, so the oxide's metal ions at the cut face may be poorly described.", "work_of_adhesion_J_per_m2": 1.24, "work_to_part_J_per_m2": 1.24, "work_to_part_before_sides_relax_J_per_m2": 2.15, "work_to_part_by_PET_MAD_J_per_m2": 0.48, "given_back_as_sides_relax_J_per_m2": {"film": 0.14, "ceramic": 0.77}, "contact_angle_degrees": 109, "metal_surface_energy_J_per_m2": 1.85, "ceramic_surface_energy_mean_of_both_faces_J_per_m2": 2.04, "first_layer_above_highest_ceramic_atom_angstrom": 1.53, "first_layer_to_nearest_ceramic_atom": {"Cu–O": {"least_angstrom": 1.93, "mean_angstrom": 2.23, "film_atoms": 15, "film_atoms_near_the_least": 9, "near_means_within_angstrom": 0.35}, "Cu–Mo": {"least_angstrom": 2.65, "mean_angstrom": 3.02, "film_atoms": 15, "film_atoms_near_the_least": 7, "near_means_within_angstrom": 0.35}}, "in_the_top_angstrom_of_a_cell_of_the_bare_face": "2 O", "area_angstrom2": 81.1, "film_principal_strains": [0.0413, -0.0539], "angle_as_laid_between_film_shortest_in_plane_bond_and_face_shortest_repeat_degrees": 8.1, "k_mesh": [4, 3, 1], "crystals": ["MoO₂ is indexed in P21/c, with a = 5.522 Å, b = 4.864 Å, c = 5.625 Å, β = 120.2°, as DFT relaxed it. It started from the Materials Project's entry mp-559140, which PET-MAD relaxed first."], "structure_relaxed_by_PET_MAD": {"cell_angstrom": [[-5.561, 4.864, 0.0], [-5.561, -9.727, 0.0], [0.0, 0.0, 28.424]], "elements": ["O", "O", "O", "O", "O", "O", "Mo", "Mo", "Mo", "Mo", "Mo", "Mo", "O", "O", "O", "O", "O", "O", "O", "O", "O", "O", "O", "O", "Mo", "Mo", "Mo", "Mo", "Mo", "Mo", "O", "O", "O", "O", "O", "O", "O", "O", "O", "O", "O", "O", "Mo", "Mo", "Mo", "Mo", "Mo", "Mo", "O", "O", "O", "O", "O", "O", "O", "O", "O", "O", "O", "O", "Mo", "Mo", "Mo", "Mo", "Mo", "Mo", "O", "O", "O", "O", "O", "O", "Cu", "Cu", "Cu", "Cu", "Cu", "Cu", "Cu", "Cu", "Cu", "Cu", "Cu", "Cu", "Cu", "Cu", "Cu", "Cu", "Cu", "Cu", "Cu", "Cu", "Cu", "Cu", "Cu", "Cu", "Cu", "Cu", "Cu", "Cu", "Cu", "Cu", "Cu", "Cu", "Cu", "Cu", "Cu", "Cu", "Cu", "Cu", "Cu", "Cu", "Cu", "Cu", "Cu", "Cu", "Cu", "Cu", "Cu", "Cu", "Cu", "Cu", "Cu", "Cu", "Cu", "Cu", "Cu", "Cu", "Cu", "Cu", "Cu", "Cu"], "positions_angstrom": [[-7.016, 0.187, 5.5], [-7.016, -4.677, 5.5], [-1.455, 0.187, 5.5], [-4.354, -5.668, 5.898], [-9.915, -5.668, 5.898], [-4.354, -0.804, 5.898], [-8.405, -4.885, 6.731], [-2.845, -0.021, 6.731], [-2.845, -4.885, 6.731], [-5.792, -0.09, 6.943], [-5.792, -4.954, 6.943], [-0.232, -0.09, 6.943], [-9.891, -3.832, 7.688], [-4.331, 1.032, 7.688], [-4.331, -3.832, 7.688], [-7.152, -3.801, 7.896], [-1.591, 1.063, 7.896], [-7.152, 1.063, 7.896], [-8.482, -1.346, 8.111], [-8.482, -6.21, 8.111], [-2.921, -1.346, 8.111], [-5.812, -1.479, 8.22], [-5.812, -6.343, 8.22], [-5.812, 3.385, 8.22], [-4.225, -7.294, 9.199], [-4.225, 2.433, 9.199], [-4.225, -2.431, 9.199], [-7.316, -2.411, 9.308], [-7.316, -7.274, 9.308], [-1.755, -2.411, 9.308], [-5.739, -3.384, 10.226], [-5.739, -8.248, 10.226], [-5.739, 1.479, 10.226], [-8.6, -3.485, 10.389], [-3.039, 1.378, 10.389], [-3.039, -3.485, 10.389], [-4.377, -5.917, 10.517], [-4.377, 3.81, 10.517], [-4.377, -1.054, 10.517], [-7.235, -0.968, 10.708], [-7.237, -5.834, 10.71], [-1.668, -0.971, 10.71], [-5.667, -4.818, 11.595], [-0.103, 0.039, 11.606], [-5.659, 0.046, 11.594], [-3.185, -4.887, 11.737], [-8.744, -4.891, 11.747], [-3.18, -0.026, 11.742], [-7.166, -3.814, 12.597], [-1.593, 1.029, 12.634], [-7.165, 1.037, 12.619], [-10.03, -3.754, 12.795], [-4.458, 1.132, 12.748], [-4.461, -3.733, 12.756], [-5.833, -1.307, 13.015], [-5.856, -6.164, 13.038], [-5.837, 3.543, 13.032], [-8.664, -1.356, 13.261], [-8.639, -6.25, 13.269], [-3.081, -1.365, 13.27], [-7.098, -2.515, 14.005], [-7.108, -7.393, 14.031], [-1.542, -2.525, 14.007], [-4.65, -7.268, 14.143], [-4.647, 2.427, 14.177], [-4.656, -2.424, 14.153], [-8.598, -3.249, 15.075], [-3.067, 1.516, 15.087], [-3.045, -3.235, 15.111], [-5.896, -3.759, 14.997], [-5.863, -8.576, 15.121], [-5.897, 1.085, 15.042], [-8.874, -6.722, 16.646], [-10.764, -5.28, 16.162], [-11.146, -7.658, 16.756], [-11.448, -10.321, 16.252], [-12.495, -3.493, 16.873], [-12.904, -6.038, 16.887], [-13.381, -8.741, 16.833], [-13.657, -11.252, 16.739], [-8.554, -4.224, 16.754], [-14.748, -4.478, 16.713], [-15.131, -6.933, 16.78], [-15.569, -9.726, 16.734], [-10.338, -2.418, 16.848], [-17.342, -7.961, 16.8], [-12.218, -0.914, 16.693], [-8.155, -5.502, 18.768], [-10.014, -3.896, 18.785], [-10.39, -6.431, 18.699], [-10.747, -9.069, 18.737], [-11.856, -2.233, 18.85], [-12.223, -4.828, 18.876], [-12.601, -7.464, 18.844], [-12.955, -10.034, 18.798], [-13.345, -12.643, 18.796], [-14.093, -3.209, 18.795], [-14.453, -5.789, 18.829], [-14.847, -8.403, 18.816], [-15.177, -10.989, 18.84], [-16.683, -6.752, 18.77], [-17.055, -9.381, 18.807], [-7.433, -4.265, 20.868], [-9.287, -2.644, 20.868], [-9.658, -5.238, 20.868], [-10.028, -7.832, 20.868], [-11.14, -1.023, 20.868], [-11.511, -3.616, 20.868], [-11.882, -6.21, 20.868], [-12.253, -8.804, 20.868], [-12.623, -11.398, 20.868], [-13.365, -1.995, 20.868], [-13.736, -4.589, 20.868], [-14.106, -7.183, 20.868], [-14.477, -9.777, 20.868], [-15.96, -5.562, 20.868], [-16.33, -8.156, 20.868], [-9.163, -6.643, 22.924], [-11.017, -5.022, 22.924], [-11.388, -7.616, 22.924], [-11.758, -10.21, 22.924], [-12.87, -3.4, 22.924], [-13.241, -5.994, 22.924], [-13.612, -8.588, 22.924], [-13.983, -11.182, 22.924], [-8.793, -4.049, 22.924], [-15.095, -4.373, 22.924], [-15.466, -6.967, 22.924], [-15.836, -9.561, 22.924], [-10.646, -2.428, 22.924], [-17.69, -7.94, 22.924], [-12.5, -0.806, 22.924]]}, "structure_relaxed_by_DFT": {"cell_angstrom": [[-5.561, 4.864, 0.0], [-5.561, -9.727, 0.0], [0.0, 0.0, 28.424]], "elements": ["O", "O", "O", "O", "O", "O", "Mo", "Mo", "Mo", "Mo", "Mo", "Mo", "O", "O", "O", "O", "O", "O", "O", "O", "O", "O", "O", "O", "Mo", "Mo", "Mo", "Mo", "Mo", "Mo", "O", "O", "O", "O", "O", "O", "O", "O", "O", "O", "O", "O", "Mo", "Mo", "Mo", "Mo", "Mo", "Mo", "O", "O", "O", "O", "O", "O", "O", "O", "O", "O", "O", "O", "Mo", "Mo", "Mo", "Mo", "Mo", "Mo", "O", "O", "O", "O", "O", "O", "Cu", "Cu", "Cu", "Cu", "Cu", "Cu", "Cu", "Cu", "Cu", "Cu", "Cu", "Cu", "Cu", "Cu", "Cu", "Cu", "Cu", "Cu", "Cu", "Cu", "Cu", "Cu", "Cu", "Cu", "Cu", "Cu", "Cu", "Cu", "Cu", "Cu", "Cu", "Cu", "Cu", "Cu", "Cu", "Cu", "Cu", "Cu", "Cu", "Cu", "Cu", "Cu", "Cu", "Cu", "Cu", "Cu", "Cu", "Cu", "Cu", "Cu", "Cu", "Cu", "Cu", "Cu", "Cu", "Cu", "Cu", "Cu", "Cu", "Cu"], "positions_angstrom": [[-7.016, 0.187, 5.5], [-7.016, -4.677, 5.5], [-1.455, 0.187, 5.5], [-4.354, -5.668, 5.898], [-9.915, -5.668, 5.898], [-4.354, -0.804, 5.898], [-8.405, -4.885, 6.731], [-2.845, -0.021, 6.731], [-2.845, -4.885, 6.731], [-5.792, -0.09, 6.943], [-5.792, -4.954, 6.943], [-0.232, -0.09, 6.943], [-9.891, -3.832, 7.688], [-4.331, 1.032, 7.688], [-4.331, -3.832, 7.688], [-7.152, -3.801, 7.896], [-1.591, 1.063, 7.896], [-7.152, 1.063, 7.896], [-8.482, -1.346, 8.111], [-8.482, -6.21, 8.111], [-2.921, -1.346, 8.111], [-5.812, -1.479, 8.22], [-5.812, -6.343, 8.22], [-5.812, 3.385, 8.22], [-4.225, -7.294, 9.199], [-4.225, 2.433, 9.199], [-4.225, -2.431, 9.199], [-7.316, -2.411, 9.308], [-7.316, -7.274, 9.308], [-1.755, -2.411, 9.308], [-5.739, -3.384, 10.226], [-5.739, -8.248, 10.226], [-5.739, 1.479, 10.226], [-8.6, -3.485, 10.389], [-3.039, 1.378, 10.389], [-3.039, -3.485, 10.389], [-4.377, -5.917, 10.517], [-4.377, 3.81, 10.517], [-4.377, -1.054, 10.517], [-7.23, -0.97, 10.698], [-7.237, -5.836, 10.698], [-1.67, -0.974, 10.705], [-5.668, -4.823, 11.588], [-0.109, 0.042, 11.602], [-5.66, 0.043, 11.589], [-3.19, -4.885, 11.738], [-8.754, -4.895, 11.748], [-3.182, -0.024, 11.748], [-7.176, -3.828, 12.567], [-1.607, 1.024, 12.614], [-7.166, 1.031, 12.588], [-10.03, -3.738, 12.756], [-4.455, 1.136, 12.726], [-4.464, -3.725, 12.721], [-5.841, -1.303, 13.007], [-5.867, -6.166, 13.016], [-5.853, 3.548, 13.027], [-8.678, -1.362, 13.215], [-8.666, -6.252, 13.219], [-3.107, -1.38, 13.227], [-7.1, -2.524, 13.972], [-7.11, -7.38, 14.026], [-1.561, -2.536, 13.996], [-4.68, -7.264, 14.125], [-4.69, 2.426, 14.143], [-4.688, -2.428, 14.134], [-8.611, -3.299, 14.979], [-3.093, 1.465, 15.006], [-3.069, -3.385, 14.971], [-5.906, -3.821, 14.947], [-5.86, -8.62, 15.086], [-5.892, 1.032, 15.003], [-8.878, -6.757, 16.521], [-10.755, -5.233, 16.351], [-11.156, -7.686, 16.68], [-11.478, -10.353, 16.305], [-12.541, -3.5, 16.768], [-12.936, -6.08, 16.738], [-13.398, -8.761, 16.703], [-13.711, -11.297, 16.599], [-8.525, -4.242, 16.664], [-14.778, -4.528, 16.6], [-15.134, -6.978, 16.698], [-15.596, -9.749, 16.604], [-10.364, -2.463, 16.776], [-17.352, -7.974, 16.709], [-12.229, -0.943, 16.571], [-8.164, -5.537, 18.657], [-10.018, -3.919, 18.687], [-10.394, -6.472, 18.622], [-10.756, -9.094, 18.647], [-11.869, -2.259, 18.747], [-12.224, -4.858, 18.74], [-12.625, -7.49, 18.723], [-12.966, -10.06, 18.668], [-13.353, -12.656, 18.686], [-14.103, -3.242, 18.678], [-14.452, -5.812, 18.718], [-14.866, -8.439, 18.698], [-15.186, -11.006, 18.72], [-16.687, -6.776, 18.681], [-17.072, -9.409, 18.687], [-7.421, -4.282, 20.747], [-9.274, -2.661, 20.747], [-9.645, -5.255, 20.747], [-10.016, -7.849, 20.747], [-11.128, -1.04, 20.747], [-11.498, -3.633, 20.747], [-11.869, -6.227, 20.747], [-12.24, -8.821, 20.747], [-12.611, -11.415, 20.747], [-13.352, -2.012, 20.747], [-13.723, -4.606, 20.747], [-14.094, -7.2, 20.747], [-14.464, -9.794, 20.747], [-15.947, -5.579, 20.747], [-16.318, -8.173, 20.747], [-9.151, -6.66, 22.803], [-11.004, -5.038, 22.803], [-11.375, -7.632, 22.803], [-11.746, -10.226, 22.803], [-12.858, -3.417, 22.803], [-13.228, -6.011, 22.803], [-13.599, -8.605, 22.803], [-13.97, -11.199, 22.803], [-8.78, -4.066, 22.803], [-15.082, -4.39, 22.803], [-15.453, -6.984, 22.803], [-15.824, -9.578, 22.803], [-10.634, -2.444, 22.803], [-17.677, -7.957, 22.803], [-12.487, -0.823, 22.803]]}, "run_times": ["search of a film's placings with PET-MAD (132 atoms): 175 s on 16 vCPUs (AMD EPYC).", "r²SCAN+rVV10 relaxation of a slab, 5 runs (60 to 132 atoms): 54 to 748 s each on 16 vCPUs (AMD EPYC)."]}